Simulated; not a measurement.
{"formula": "Sr2AcPaSb4", "space_group": "P2/m", "property": "effective masses", "method": {"name": "r²SCAN+rVV10 without spin–orbit coupling or phonons, as the bare bands' conductivity masses, averaged over each edge's carriers at 300 K", "program": "The DFT code and BoltzTraP2 26.3.1", "known_error": "We have no test on f bands, whose masses depend strongly on the functional."}, "notes": ["A carrier's mass is the harmonic mean over directions.", "The distance to the next band is the least at one k-point, among the states within 0.1 eV of the edge.", "In reality an actinide's 5f bands are much changed by spin–orbit coupling and by correlation, which are left out, so the figures for any edge that is made of them are only a rough guide.", "Coordinates of k are in the reciprocal axes of the conventional cell.", "The remaining notes are on the crystal's structure and ground state.", "Few compounds of Pa have been made, so a missing competing phase is likelier than usual.", "The ground state's two gaps alone don't show whether spin–orbit coupling has inverted the bands.", "With spin–orbit coupling a gap in r²SCAN+rVV10 is usually too narrow, unless the bands are inverted, so it needn't be nearer the real one than the gap without."], "caution": "Some of these results are doubtful; see the notes after them.", "values": {"electron_mass_mₑ": 1.2, "electron_masses_by_direction_mₑ": {"at 4° from [101]": 0.85, "along b": 0.9, "at 4° from [10−1]": 5.4}, "electron_density_of_states_mass_mₑ": 1.2, "effective_density_of_conduction_states_at_300_K_per_cm3": 3.3e+19, "conduction_bottom_at": "Γ", "distance_to_the_next_conduction_band_eV": 0.03, "hole_mass_mₑ": 0.42, "hole_masses_by_direction_mₑ": {"at 11° from [101]": 0.21, "along b": 0.63, "at 11° from [10−1]": 1.3}, "hole_density_of_states_mass_mₑ": 0.52, "effective_density_of_valence_states_at_300_K_per_cm3": 9.5e+18, "valence_top_at": "zone-boundary point k = (0.5, 0, −0.5)", "distance_to_the_next_valence_band_eV": 0.18}, "structure": {"cell": {"a": 8.056, "b": 4.651, "c": 8.053, "beta": 109.3}, "sites": [["Sr", "1a", 0, 0, 0], ["Sr", "1e", 0.5, 0.5, 0], ["Ac", "1f", 0, 0.5, 0.5], ["Pa", "1g", 0.5, 0, 0.5], ["Sb", "2m", 0.2678, 0, 0.7345], ["Sb", "2n", 0.2773, 0.5, 0.2752]], "relaxed_in": "r²SCAN+rVV10", "starting_structure": "a calculated one from the Alexandria database"}, "ground_state": {"method": "r²SCAN+rVV10", "program": "dft", "energy_above_hull_meV_per_atom": 33, "magnetic_order": "none"}, "notes_on_the_results": {"notes": ["Spin–orbit coupling may invert these bands, which would make these masses false.", "With spin–orbit coupling the conduction bottom is at a point near k = (0.25, 0.5, 0.42), so the electrons' masses may differ from these.", "The remaining notes are on the crystal's structure and ground state.", "In r²SCAN+rVV10, a gap as narrow as this crystal's is often half the real one, or less."]}, "run_times": {"this_property": ["r²SCAN+rVV10 single point with band energies, 6 runs (8 atoms, 80 k-points): from 20 s (bands at 63 k-points) to 48 s (bands at 320 k-points) on 16 vCPUs (Intel Xeon), summing to 3.6 min.", "BoltzTraP2, band interpolation and Boltzmann transport (8 atoms, 10 bands, 650 irreducible k-points): 34 s on 4 vCPUs (AMD EPYC).", "Together these used 60 vCPU-minutes."]}}